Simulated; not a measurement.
{"formula": "Ca3SiO5", "space_group": "P6_3mc", "property": "elastic stiffness", "method": {"name": "r²SCAN, from the stresses under strains of about 1% with the atoms relaxed, at 0 K", "program": "dft", "known_error": "In our tests of r²SCAN on semiconductors and insulators without moments, the bulk modulus was typically 6% from the measured one (167 crystals), and the shear modulus 4%, mostly too high (57)."}, "notes": ["The constants are the independent ones, in Voigt's notation, with x along a and y in the plane of a and b.", "The first three moduli are a polycrystal's, as Hill's means of Reuss's and Voigt's bounds, and they give the sound speeds and the Debye temperature. The hydrostatic bulk modulus is a single crystal's, in the limit of zero pressure. The minimum conductivity is Cahill's estimate of what vibrations alone would carry in the same solid fully disordered, at high temperature, and isn't the crystal's.", "An elastically stable crystal can still have unstable vibrations.", "The remaining notes are on the crystal's structure and ground state.", "The gap in r²SCAN is typically 20 to 30% too narrow, by our tests."], "values": {"bulk_modulus_GPa": 105, "shear_modulus_GPa": 55.9, "young_modulus_GPa": 142, "poisson_ratio": 0.27, "elastically_stable": true, "elastic_constants_GPa": {"C11": 211, "C12": 82.0, "C13": 61.1, "C33": 141, "C44": 49.5}, "density_g_per_cm3": 3.1, "hydrostatic_bulk_modulus_GPa": 102, "bulk_modulus_bounds_GPa": [102, 108], "shear_modulus_bounds_GPa": [55.2, 56.6], "universal_anisotropy_index": 0.18, "bulk_over_shear_modulus": 1.88, "young_moduli_along_x_y_z_GPa": [168, 168, 115], "linear_compressibilities_along_x_y_z_per_TPa": [2.36, 2.36, 5.06], "longitudinal_sound_speed_km_per_s": 7.62, "transverse_sound_speed_km_per_s": 4.25, "mean_sound_speed_km_per_s": 4.73, "debye_temperature_K": 590, "minimum_lattice_thermal_conductivity_W_per_m_K": 1.6}, "measured": ["Measured on Ca3SiO5 (phase not stated): Young's modulus 135 GPa.", "Measured on Ca3SiO5 (hatrurite, R3m): density 3.139 g/cm³ (298 K).", "Measured on Ca3SiO5 (phase not stated): density 3.13 g/cm³.", "Measured on Ca3SiO5 (alite): density 3.21 g/cm³."], "structure": {"cell": {"a": 7.193, "c": 5.464}, "sites": [["Ca", "6c", 0.1511, 0.8489, 0], ["Si", "2b", "1/3", "2/3", 0.464], ["O", "2a", 0, 0, 0.2573], ["O", "2b", "1/3", "2/3", 0.161], ["O", "6c", 0.2095, 0.7905, 0.5631]], "relaxed_in": "r²SCAN", "starting_structure": "a calculated one from the Materials Project"}, "ground_state": {"method": "r²SCAN", "program": "dft", "energy_above_hull_meV_per_atom": 28, "magnetic_order": "none"}, "notes_on_the_results": {"notes": ["The remaining notes are on the crystal's structure and ground state.", "Another structure of this formula, one from the Materials Project in space group P-1, lies 12 meV per atom below the crystal."]}, "run_times": {"this_property": ["r²SCAN relaxation in a fixed cell for the elastic constants, 5 runs (18 atoms, 96 k-points): from 14 s (1 step) to 85 s (5 steps) on 4 vCPUs, summing to 3.7 min."]}}